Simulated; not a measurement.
{"formula": "HfSnF6", "space_group": "Fm-3m", "property": "Raman spectrum", "method": {"name": "harmonic modes at Γ, from force constants, Born charges and Raman tensors by perturbation theory in r²SCAN, with Placzek's formula for a powder's areas at 532 nm and 300 K, off resonance", "program": "The DFT code, with our own scripts for the modes, their symmetries and their areas", "known_error": "In our tests on 40 insulators, half of 110 measured Raman lines were met within 1.4%, and nine in ten within 7%; the line of largest area was the one that is measured strongest in 8 of 10 crystals (whose spectra we took from memory), and no efficiency was set against a measured one."}, "notes": ["Strongest means of largest area. Widths aren't calculated, and a narrow line may stand taller.", "Only a few kinds of bond are examined in naming a mode's motion, so it may also stretch others.", "The values leave out spin–orbit coupling.", "The remaining notes are on the crystal's structure and ground state.", "The gap of a halide in r²SCAN is typically 25 to 35% too narrow, by our tests.", "With spin–orbit coupling a gap in r²SCAN is usually too narrow, so it needn't be nearer the real one than the gap without."], "caution": "Some of these results are doubtful; see the notes after them.", "structure": {"cell": {"a": 8.804}, "sites": [["Hf", "4a", 0, 0, 0], ["Sn", "4b", 0.5, 0.5, 0.5], ["F", "24e", 0.2277, 0, 0]], "relaxed_in": "r²SCAN", "starting_structure": "a calculated one, made by putting other elements into a structure from the Materials Project or the Crystallography Open Database and relaxing it with the learned potential PET-OMat"}, "values": {"lines_allowed_by_symmetry": 3, "strongest_line_cm-1": 618, "strongest_line_percent_of_area": 60, "strongest_line_efficiency_1e-9_per_cm_per_sr": 38, "total_efficiency_1e-9_per_cm_per_sr": 62, "lines": [{"frequency_cm-1": 216, "symmetry": "T2g", "area_percent_of_strongest": 42, "kinetic_energy_and_motion": "F 100%; bends HfF₆ groups"}, {"frequency_cm-1": 473, "symmetry": "Eg", "area_percent_of_strongest": 25, "kinetic_energy_and_motion": "F 100%; stretches Hf–F antisymmetrically"}, {"frequency_cm-1": 618, "symmetry": "A1g", "area_percent_of_strongest": 100, "kinetic_energy_and_motion": "F 100%; stretches Hf–F symmetrically"}], "optical_modes_by_where_symmetry_allows_them": {"Raman": "A1g + Eg + T2g", "infrared": "3T1u", "neither Raman nor infrared": "T1g + T2u"}, "mean_electronic_permittivity": 2.26}, "ground_state": {"method": "r²SCAN", "program": "dft", "energy_above_hull_meV_per_atom": 75, "magnetic_order": "none"}, "notes_on_the_results": {"notes": ["In the vibration at 618 cm⁻¹, with the largest move of an atom taken as 0.1 Å, the first-order changes of length include +0.10 Å for Hf–F (2.00 Å long).", "The lowest frequency is too near zero to tell whether the crystal would distort, since for such a vibration a real one under 29 cm⁻¹ can't be told from an imaginary one.", "An imaginary mode, T1g at 16i cm⁻¹, isn't Raman-active, and so isn't among the lines.", "Its harmonic spectrum, by frozen waves, has a mode of 73i cm⁻¹ at X, so the crystal may distort at 0 K, and all of this is for the undistorted structure.", "The remaining notes are on the crystal's structure and ground state.", "The crystal lies 75 meV per atom above another structure of this formula, one built by analogy with a form of ZrSnF₆, in space group P2/c."]}, "run_times": {"this_property": ["r²SCAN DFPT Γ-point phonons, permittivity and Born charges with their ground state (8 atoms, 4×4×4 k-mesh, further k-points of its own for the field's response): 31 s on 4 vCPUs (AMD EPYC).", "r²SCAN DFPT Raman tensors and χ⁽²⁾ with their ground state (8 atoms, 3×3×3 k-mesh, 6×6×6 k-mesh for the density and further k-points of its own for the field's response): 35 s on 16 vCPUs (Intel Xeon).", "Together these used 11 vCPU-minutes."]}}